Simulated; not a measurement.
{"formula": "Bi3Se4", "space_group": "Cmmm", "property": "optical response and colour of a metal", "method": {"name": "r²SCAN+rVV10", "program": "dft", "known_error": "In our tests on 21 metals, its reflectance near 633 nm missed the measured one by 4 percentage points in the median, but by 19 to 28 in copper, TiN and AuAl₂, and in an earlier test by 38 in VN."}, "notes": ["The spectrum is that of independent particles, without local fields or spin–orbit coupling. The free electrons' damping isn't calculated, but taken as 0.1 eV. The transitions between bands are smeared by 0.1 eV, and their lifetimes, which would smooth peaks and dips, are left out.", "A reflectance is a flat surface's at normal incidence, and the colour is that of its mirror reflection in daylight. They and ε are means over polarisations. The film is free-standing and has that mean ε, and the sunlight is AM1.5G. The sphere is far smaller than the wavelength, and a value for a range is a mean over photon energy.", "The lowest plasmon is taken as the first energy at which ε₁ rises through zero with an ε₂ under 2, or under 5 if that zero is sharp. The strongest peak of energy loss can lie far higher."], "caution": "The crystal's structure or ground state is in some doubt; see the notes after the results.", "structure": {"cell": {"a": 8.435, "b": 11.666, "c": 4.25}, "sites": [["Bi", "2a", 0, 0, 0], ["Bi", "4f", 0.25, 0.25, 0.5], ["Se", "4h", 0.2448, 0, 0.5], ["Se", "4i", 0, 0.2543, 0]], "relaxed_in": "r²SCAN+rVV10", "starting_structure": "a calculated one from the Alexandria database"}, "values": {"unscreened_plasma_energy_of_free_electrons_eV": 4.89, "least_unscreened_plasma_energy_over_polarisations_eV": 4.37, "polarisation_of_plasmon_and_onset": "along c", "lowest_plasmon_eV": 1.32, "interband_onset_eV": null, "width_of_clear_window_above_plasmon_eV": 0.0, "reflectance_percent": {"450 nm": 61, "550 nm": 55, "633 nm": 52, "650 nm": 51}, "permittivity_at_633_nm": {"ε1": 17, "ε2": 26}, "interband_ε2": {"0.5 eV": 21, "0.75 eV": 7.3, "1 eV": 3.0, "1.25 eV": 1.7, "1.5 eV": 2.0, "2 eV": 25, "3 eV": 18, "5 eV": 3.7}, "colour_CIELAB": {"L*": 79, "a*": -1, "b*": -5, "C*": 5}, "sunlight_absorbed_by_an_opaque_piece_percent": 46, "daylight_through_a_10_nm_film_percent": 15, "width_of_hyperbolic_range_eV": 0.17, "absorption_of_a_small_sphere_in_water_um2_per_um3": {"400 to 700 nm": 9.7, "700 to 1350 nm": 8.2}, "mean_interband_ε2_from_800_to_2500_nm": 5.2}, "ground_state": {"method": "r²SCAN+rVV10", "program": "dft", "energy_above_hull_meV_per_atom": 89, "magnetic_order": "none"}, "notes_on_the_results": {"notes": ["The free electrons' plasma energy is 4.89 eV (5.1 along a, 4.4 along b and 5.2 along c). The plasmon is given for light polarised along c, where the crystal conducts best. With the transitions between bands, the lowest plasmon lies at 1.32 eV, where that polarisation's ε₁ rises through zero and ε₂, with the free electrons' part, is 2.8. With such a loss a zero counts only if its width is under a fifth of its energy, and this one's width is 0.12 eV, which depends on the assumed damping. By axis, the lowest plasmons are: 1.32 eV along a, 1.01 eV along b and 1.32 eV along c.", "Up to 8 eV, the mean ε₂ of the transitions between bands has a local peak of 29 at 2.4 eV. For light polarised along c, the ε₂ of the transitions between bands is already over 1 at 0.3 eV, the lowest energy that is looked at, so no onset is given. It is over 1 at the plasmon, so no clear window, in which it would stay under 1, opens there.", "At 633 nm, by axis, ε is 17 + 18i along a, 13 + 41i along b and 20 + 17i along c. Depending on the polarisation, it reflects 48% along a, 61% along b and 48% along c, a contrast of 13 points.", "Between 0.5 and 5 eV, a small sphere of it in water absorbs with its most prominent peak at 1.25 eV, where its cross-section for each volume is 29 μm² per μm³ and ε is −3.2 + 3.1i for the polarisation that absorbs most. By 5 eV that cross-section has risen further, to 103. The sphere's plasmon needs ε₁ near −3.5 and a small ε₂.", "From 1.08 eV to 1.25 eV the crystal is hyperbolic: ε₁ is negative for one polarisation and positive for another, and in both larger in size than ε₂. The loss matters least at 1.15 eV, where ε is −8.2 + 3.8i along a, 6.0 + 2.9i along b and −8.8 + 4.4i along c. Its lower end is set by the positive ε₁, and just beyond it ε is 2.9 + 3.1i along b. Its upper end is set by the negative ε₁, and just beyond it ε is −3.1 + 3.2i along c.", "The remaining notes are on the crystal's structure and ground state.", "Another structure of this formula, one from Alexandria in space group R-3m, lies 13 meV per atom below the crystal.", "Spin–orbit coupling takes the ground state's density of states at the Fermi level from 0.39 to 0.28 per eV per atom."]}, "run_times": {"this_property": ["r²SCAN+rVV10 single point with independent-particle optics (7 atoms, 288 k-points, 57 empty bands, k·p interpolation between the k-points): 34 min on 4 vCPUs (AMD EPYC)."]}}